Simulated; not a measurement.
{"formula": "SrPd3B", "space_group": "Pm-3m", "property": "plasma frequency and Fermi velocity", "method": {"name": "r²SCAN", "program": "The DFT code and BoltzTraP2 26.3.1", "known_error": "In our tests on 28 metals, its plasma frequencies missed the measured ones by 13% in the median and were mostly too high, most of all in the magnets Fe and FeSn, at 1.7 and 2.6 times the measured."}, "notes": ["BoltzTraP2 interpolated the bands from 110 irreducible k-points. The sums over the Fermi surface are at 300 K, without spin–orbit coupling. The plasma frequency is Drude's, unscreened. All electrons are taken to have one mean free path λ, which isn't calculated. Correlations that make electrons heavier are left out."], "values": {"plasma_frequency_eV": 3.87, "rms_fermi_velocity_1e5_m_per_s": 3.53, "resistivity_times_mean_free_path_1e-16_ohm_m2": 12.8}, "structure": {"cell": {"a": 4.359}, "sites": [["Sr", "1a", 0, 0, 0], ["Pd", "3c", 0, 0.5, 0.5], ["B", "1b", 0.5, 0.5, 0.5]], "relaxed_in": "r²SCAN", "starting_structure": "a calculated one from the Alexandria database"}, "ground_state": {"method": "r²SCAN", "program": "dft", "energy_above_hull_meV_per_atom": 111, "magnetic_order": "none"}, "notes_on_the_results": {"notes": ["On their own k-mesh, these sums have 0.76 states per eV and atom at the Fermi level."]}, "run_times": {"this_property": ["r²SCAN single point with band energies, 3 runs (5 atoms, 9×9×9 k-mesh): from 6 s (bands at 44 k-points) to 16 s (bands at 320 k-points) on 4 vCPUs (Intel Xeon), summing to 28 s.", "BoltzTraP2, band interpolation and Boltzmann transport, 2 runs (5 atoms, 3 bands): 10 s (44 irreducible k-points) and 10 s (110 irreducible k-points) on 4 vCPUs (AMD EPYC).", "Together these used 3.2 vCPU-minutes."]}}